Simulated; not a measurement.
{"formula": "K2CuF5", "space_group": "P4/mmm", "property": "band gap", "method": {"name": "HSE06, without phonons or spin–orbit coupling", "program": "dft", "known_error": "In our tests on 44 magnetic insulators of 3d metals, HSE06 missed the measured gap, mostly an edge of absorption, by 0.7 eV on average, and was usually too wide."}, "notes": ["Whether the gap is direct is judged in the zone of the magnetic cell, which is twice as large as the crystal's primitive cell and folds its bands.", "Excitations within a partly filled d shell can absorb light far below this gap.", "The remaining notes are on the crystal's structure and ground state.", "r²SCAN can choose the wrong magnetic order, or give one to a crystal that really has none."], "caution": "The crystal's structure or ground state is in some doubt; see the notes after the results.", "structure": {"cell": {"a": 5.881, "c": 3.777}, "sites": [["K", "2e", 0, 0.5, 0.5], ["Cu", "1a", 0, 0, 0], ["F", "1b", 0, 0, 0.5], ["F", "4j", 0.2253, 0.2253, 0]], "relaxed_in": "r²SCAN", "starting_structure": "a calculated one from the Alexandria database"}, "values": {"band_gap_eV": 3.63, "gap_type": "indirect, but nearly direct", "least_direct_gap_eV": 3.65}, "ground_state": {"method": "r²SCAN", "program": "dft", "energy_above_hull_meV_per_atom": 16, "band_gap_eV": 1.39, "magnetic_order": "antiferromagnetic"}, "notes_on_the_results": {"notes": ["The remaining notes are on the crystal's structure and ground state.", "The crystal lies 16 meV per atom above another structure of this formula, one from our own calculations in space group Pnma."]}, "run_times": {"this_property": ["HSE06 single point with band energies (16 atoms, 3×3×3 k-mesh, bands at 6 k-points, spin-polarised): 47 s on 16 vCPUs (Intel Xeon Platinum 8175M)."]}}